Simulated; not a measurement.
{"formula": "Y3TaO7", "space_group": "C222_1", "property": "point defect", "of": {"defect": "W on Ta's site"}, "method": {"name": "DD-RSH-CAM supercell at one k-point, with the atoms held where r²SCAN left them after a search in PBEsol, and corrected for its size", "program": "VASP 6.6.1, with our DFT code for the band gap and the permittivities, and pydefect 0.10.1 for the correction", "known_error": "Seventeen donors' levels were 0.19 eV from measured ones on average, but the six deeper than 0.1 eV were 0.4 off and the worst 1.7."}, "notes": ["Charges from +1 to −3 were calculated, in a supercell of 66 atoms whose images lie 9.8 Å apart. There, at one mean-value k-point, away from Γ, VASP relaxed 19 defect structures with PBEsol, and then, with r²SCAN, the best at each charge that the defect held. A relaxation stops, often at its first step in the second functional, once it is predicted to gain under 4 meV more in the first or 8 meV in the second, and that gain is counted. One that runs out of steps may have up to 50 meV left. The size correction (after Kumagai and Oba) uses a static permittivity of 22 to 24 by axis.", "Where W has a partly filled d or f shell, its levels are less sure, since its structures and spins are r²SCAN's, and a hybrid too can misplace such a shell.", "Each charge's spin was chosen in PBEsol, at a k-point that splits degenerate levels, so a higher one may be the true one. Only the nearest neighbours are listed, so longer bonds may be left out.", "The remaining notes are on the crystal's structure and ground state.", "In a wide-gap oxide of Ti, V, Nb, Ta, Mo or W, the gap in r²SCAN is typically 0 to 15% below the measured edge of absorption, by our tests."], "caution": "Some of these results are doubtful; see the notes after them.", "structure": {"cell": {"a": 7.505, "b": 10.491, "c": 7.432}, "sites": [["Y", "4a", -0.0324, 0, 0], ["Y", "8c", 0.2328, 0.2675, 0.2579], ["Ta", "4a", 0.4982, 0, 0], ["O", "4b", 0, 0.1396, 0.25], ["O", "4b", 0, 0.433, 0.25], ["O", "4b", 0, 0.8712, 0.25], ["O", "8c", 0.1804, 0.3717, 0.5425], ["O", "8c", 0.2046, 0.3772, 0.9755]], "relaxed_in": "r²SCAN", "starting_structure": "a measured one from the Crystallography Open Database"}, "values": {"host_band_gap_eV": 6.51, "stable_charges": null, "transition_levels": [{"charges": "+1/0", "above_valence_band_eV": 3.73, "below_conduction_band_eV": 2.77}, {"charges": "0/-2", "above_valence_band_eV": null, "below_conduction_band_eV": null}, {"charges": "-2/-3", "above_valence_band_eV": 4.9, "below_conduction_band_eV": 1.6}]}, "ground_state": {"method": "r²SCAN", "program": "our DFT code", "energy_above_hull_meV_per_atom": 0, "magnetic_order": "none"}, "notes_on_the_results": {"notes": ["VASP then ran DD-RSH-CAM on five of the defect's structures and on the perfect cell, with the atoms held. Those are the states that were stable in r²SCAN or might become so, and the hybrid hasn't tested any other charge. The valence-band top is the perfect cell's highest level, moved by r²SCAN's step from its k-point to the true top, and the gap of 6.5 eV is DD-RSH-CAM's by our DFT code. These values leave out spin–orbit coupling, which narrows the ground state's gap by 0.07 eV. DD-RSH-CAM's share of exact exchange falls from 100% at short range to 24% at long range, which is the inverse of the crystal's electronic permittivity, and is half way between at 0.3 Å. Where a band edge is made of d levels whose shell isn't full, DD-RSH-CAM's gap can be far too wide: by 1 to 3 eV in the monoxides from MnO to NiO (Liu et al., 2020, J. Phys.: Condens. Matter 32, 015502). In our tests it is 0.7 eV too wide in TiO₂, whose shell is empty, and in LiCoO₂, whose cobalt has no moment, it is 6.5 eV where HSE06 gives 4.2.", "At a charge of −1 it was run only without spin, between two states that have spin. So a lower state there may have been missed, and the level that skips it isn't settled.", "As the Fermi level rises through the gap, the defect's charge seems to go from +1 to 0, then −2, then −3. (+1/0) lies 3.73 eV above the valence-band top and 2.77 eV below the conduction-band bottom. (0/−2) isn't settled, and came out 4.89 eV above the valence-band top and 1.61 eV below the conduction-band bottom. It takes more than one electron at once (negative U), and there the charge −1 lies 0.44 eV higher. (−2/−3) lies 4.90 eV above the valence-band top and 1.60 eV below the conduction-band bottom.", "Counting from the valence-band top, the study from r²SCAN's energies, in HSE06's gap of 5.1 eV, has (+1/0) at 3.38 eV; (0/−2) at 4.04 eV; (−2/−3) at 4.28 eV. That puts (+1/0) 1.76 eV, (0/−2) 1.11 eV and (−2/−3) 0.87 eV below HSE06's conduction-band bottom.", "At a charge of +1, it has 6 O at 1.85 to 1.96 Å, where Ta had 6 O at 1.93 to 2.02 Å. At a charge of 0, with one unpaired electron and 83% of the atoms' spin on one W, it has 6 O at 1.87 to 2.05 Å, where Ta had 6 O at 1.93 to 2.02 Å. At a charge of −2, with one unpaired electron and 79% of the atoms' spin on one W, it has 6 O at 2.01 to 2.14 Å, where Ta had 6 O at 1.93 to 2.02 Å, and lies 0.3 Å off the site. At a charge of −3, with two unpaired electrons and 85% of the atoms' spin on one W, it has 6 O at 2.03 to 2.17 Å, where Ta had 6 O at 1.93 to 2.02 Å, and lies 0.3 Å off the site.", "In the study in r²SCAN, the last electron at a charge of −3 is bound hardly more deeply, if at all, than one that traps itself in the perfect crystal, which gains 0.84 eV with its self-interaction avoided. So it may belong or pass to the host, and that charge may not be stable.", "Another form of this crystal is 1 meV per atom lower, so this one may be unstable to a distortion that this supercell can't hold."]}, "run_times": {"this_property": ["Our DFT code, r²SCAN DFPT permittivity and Born charges with their ground state (22 atoms, 36 k-points, further k-points of its own for the field's response): 12 s on 16 vCPUs (AMD EPYC).", "Our DFT code, RPA@r²SCAN dielectric matrix at one q-point with its ground state (22 atoms, 2 k-points, 1,220 empty bands, 150 eV screening cutoff): 26 s on 16 vCPUs (AMD EPYC).", "Our DFT code, DD-RSH-CAM single point (22 atoms, 3×3×3 k-mesh): 50 s on 16 vCPUs (AMD EPYC).", "Our DFT code, DD-RSH-CAM's screened stand-in single point with band energies (22 atoms, 3×3×3 k-mesh, bands at 4 k-points): 1.7 min on 16 vCPUs (AMD EPYC).", "Our DFT code, r²SCAN single point (22 atoms, 36 k-points): 15 s on 4 vCPUs (AMD EPYC).", "Our DFT code, HSE06 single point with band energies (22 atoms, 3×3×3 k-mesh, bands at 4 k-points): 82 s on 16 vCPUs (AMD EPYC).", "Our DFT code, r²SCAN single point with band energies (22 atoms, 64 k-points, bands at 4 k-points): 20 s on 4 vCPUs (AMD EPYC).", "Our DFT code, r²SCAN DFPT Γ-point phonons, permittivity and Born charges with their ground state (22 atoms, 36 k-points, further k-points of its own for the field's response): 81 s on 16 vCPUs (AMD EPYC).", "pydefect, finite-size charge corrections, 24 runs: 2 to 3 s each on 4 vCPUs, summing to 61 s.", "Its runs, timed or not, include those on the perfect crystal, and the semilocal search for the defect's structures."]}}